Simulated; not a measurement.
{"material": "amorphous SiO₂/largely crystalline HfO₂ with an oxide layer of 75% V and 25% La", "family": "dipole layers between amorphous silica and largely crystalline hafnia", "design": {"dopant": "La", "codopant": "V", "share": 75}, "added_cations_1e14_per_cm2": {"La": 1.81, "V": 5.44}, "method": "Learned potentials made this structure. NEP89 quenched the two films, and PET-MAD relaxed them, and then, with every mass set to 25 u, melted the middle of the stack at 5000 K, held it at 3200 K for 4.5 ps, cooled it to 1400 K in 9 ps and then to 100 K, and relaxed it. r²SCAN at 500 eV (PAW, Γ point, dipole correction) then relaxed it for up to 12 steps, towards 0.12 eV/Å. Atoms tagged 0 stayed where the potentials put them, and those tagged 2 moved as one body. The undoped stacks' and crystalline oxides' values were calculated beforehand in the DFT code, with the same PAW files. A threshold shift is the vacuum step of a blank, which is the same stack with a layer of HfO₂, less this stack's.", "check_against_measurements": "This method missed its check: for six elements, differences between mean shifts were 0.32 V off, where 0.25 was allowed and predicting no change gives 0.44. That supports a large change's direction, and not its size. The other quantities are unchecked. No measured shift was compared for V.", "limits": "There is no silicon channel, gate metal or fixed charge, and the layer was put at the interface by hand. The potentials have no explicit long-range electrostatics. PET-MAD's energies favour large dipoles more than r²SCAN's do, so it probably exaggerates differences between layers. The slab's free faces can set its gap. The melt's height is fixed by an assumed volume for each oxide, which the added thickness mostly repeats.", "note": "This is one small glass. Its step scatters from glass to glass by 0.6 to 1.2 V, depending on the layer, so only the mean of many is a prediction. A state's shares are as the DFT code divides it among the atoms, and another division would give other shares.", "zero_of_the_shifts": "The blank only adds HfO₂ to HfO₂, which should shift nothing, yet its vacuum step lies 0.26 ± 0.05 V from that of the stack with no layer, for an unknown cause. So the zero of these shifts is unsure by about that much, and those from the blank were mostly more negative than the measured ones.", "threshold_shift_of_all_cells_V": {"mean": -0.343, "standard_error": 0.073, "cells": 127, "mean_from_the_stack_with_no_layer": -0.077}, "r2SCAN": {"vacuum_step_hafnia_less_silica_eV": -1.235, "slab_gap_eV": 2.609, "highest_filled_state_shares": {"Si": 0.0, "O": 0.95, "Hf": 0.05, "La": 0.0, "V": 0.0}, "lowest_empty_state_shares": {"Si": 0.01, "O": 0.24, "Hf": 0.01, "La": 0.0, "V": 0.73}, "threshold_shift_V": -0.857, "largest_force_left_eV_per_angstrom": 0.107, "dopants": {"La": {"effective_coordination_number": 5.69, "oxygen_bond_angstrom": 2.462, "share_of_its_oxygens_on_Si": 0.08, "share_of_its_oxygens_on_Hf": 0.5}, "V": {"effective_coordination_number": 3.46, "oxygen_bond_angstrom": 1.699, "share_of_its_oxygens_on_Si": 0.19, "share_of_its_oxygens_on_Hf": 0.29}}, "Si_O_Si_bridges": 46, "oxygens_on_one_Si": 4, "O_O_bonds": 0}, "structure_from_the_learned_potentials": {"cell_angstrom": [10.5, 10.5, 30.0], "elements": "Si O Si Si Si O O O O Si O O Si O O O O O Si O O Si O O Si Si O Si O Si O O O O Si O O Si O Si O O O Si Si O Si Si Si O Si O O O Si O O O O O O O O Si O O O O O Si O O O Hf Hf Hf Hf Hf Hf O Hf O Hf O O O O O Hf Hf O O O O Hf O O O Hf O O O O O Hf O O O O Hf Hf Hf Hf O O O O O O O O Hf O Hf O O O Hf O O O O Hf O O O O Hf O Hf O O Hf O O O O O O La O O V O O V O O O V V O La O O V V O O O", "tags": "11110110001110111110001100100110001001000111100100111100011001000011011112122121111121212221122221111212121121221211221111211221112211222222122211111111111111111111111111", "positions_angstrom": [[9.466, 8.732, 11.986], [9.464, 10.326, 11.886], [5.872, 7.774, 11.662], [2.352, 7.41, 9.565], [8.864, 7.868, 6.441], [10.046, 2.301, 11.968], [1.842, 6.29, 10.621], [5.533, 2.681, 6.778], [7.373, 4.471, 6.138], [2.384, 2.802, 8.994], [1.97, 7.108, 17.318], [9.357, 4.167, 10.415], [5.251, 4.989, 11.784], [10.433, 10.126, 8.669], [4.452, 10.219, 10.789], [8.755, 1.286, 9.858], [9.024, 8.074, 10.567], [3.224, 1.69, 9.774], [7.907, 7.504, 9.519], [9.747, 3.645, 5.49], [7.304, 3.575, 8.583], [9.928, 2.061, 5.87], [6.129, 6.285, 12.26], [0.428, 8.204, 12.307], [4.35, 5.27, 8.898], [6.373, 3.944, 7.289], [2.366, 8.856, 10.302], [0.784, 9.171, 7.657], [3.167, 4.187, 8.779], [2.191, 5.587, 12.051], [8.696, 1.427, 17.207], [6.188, 0.344, 5.76], [8.029, 0.079, 7.605], [1.421, 7.861, 8.343], [0.167, 3.527, 11.116], [2.064, 2.247, 7.531], [4.922, 0.519, 8.112], [6.0, 2.117, 11.982], [10.311, 8.581, 6.52], [8.949, 4.845, 6.271], [3.718, 6.763, 8.978], [0.274, 8.658, 19.05], [6.221, 8.997, 12.691], [8.498, 4.564, 9.124], [4.62, 0.905, 9.69], [1.906, 10.106, 6.974], [2.13, 1.106, 6.397], [8.907, 1.262, 11.475], [5.07, 1.144, 6.612], [5.334, 5.141, 7.63], [3.437, 9.162, 11.452], [4.269, 7.779, 11.552], [5.731, 1.849, 10.39], [7.792, 5.918, 9.609], [7.746, 10.481, 5.999], [3.649, 1.097, 5.814], [9.071, 6.394, 5.766], [5.253, 4.977, 10.18], [6.051, 3.702, 12.304], [9.815, 1.931, 7.499], [0.899, 1.515, 5.399], [4.812, 1.521, 12.929], [9.45, 4.824, 7.828], [9.256, 0.728, 8.438], [8.181, 7.773, 7.926], [7.981, 8.925, 5.56], [3.671, 4.924, 12.189], [7.495, 1.522, 12.224], [8.751, 1.072, 5.282], [1.596, 8.172, 13.41], [6.523, 8.055, 10.191], [1.074, 3.035, 9.881], [3.611, 8.488, 19.276], [7.144, 9.1, 24.289], [5.396, 7.501, 19.3], [8.894, 6.516, 23.19], [5.392, 1.264, 23.187], [3.672, 4.769, 20.577], [5.392, 6.513, 23.191], [0.195, 6.089, 19.166], [7.125, 4.828, 20.539], [7.928, 5.408, 16.421], [8.927, 2.106, 19.316], [1.845, 2.387, 17.221], [1.891, 10.395, 24.658], [3.834, 0.693, 18.911], [0.147, 5.107, 22.71], [8.787, 6.221, 20.9], [0.143, 9.103, 24.289], [1.892, 6.514, 23.194], [0.14, 10.356, 22.705], [1.962, 0.973, 20.95], [1.903, 3.709, 20.754], [3.641, 10.352, 22.703], [0.143, 3.85, 24.291], [7.144, 2.377, 22.899], [1.89, 2.701, 24.715], [5.418, 6.257, 20.993], [9.112, 7.49, 19.185], [3.917, 3.045, 15.18], [5.12, 8.991, 17.397], [8.894, 7.952, 24.716], [0.222, 0.831, 18.936], [5.392, 10.393, 24.66], [7.266, 9.882, 20.645], [0.144, 7.633, 22.899], [8.776, 3.646, 20.743], [7.179, 0.906, 19.412], [8.891, 10.393, 24.664], [3.649, 10.011, 20.645], [8.894, 1.265, 23.189], [3.643, 9.1, 24.288], [0.235, 10.069, 20.583], [1.893, 7.954, 24.718], [5.216, 1.005, 21.075], [1.889, 8.926, 20.959], [7.145, 10.35, 22.704], [3.642, 7.626, 22.902], [9.032, 8.893, 20.778], [9.081, 0.966, 21.031], [3.652, 5.996, 18.996], [5.429, 2.076, 19.37], [0.142, 2.384, 22.896], [1.844, 2.254, 19.279], [7.025, 3.017, 15.919], [7.144, 7.627, 22.9], [8.89, 5.142, 24.661], [1.912, 7.417, 19.444], [7.15, 3.378, 18.721], [5.261, 5.036, 16.731], [5.393, 2.701, 24.714], [3.639, 5.1, 22.708], [0.088, 4.747, 20.599], [5.458, 3.67, 20.737], [7.14, 5.101, 22.706], [3.642, 2.378, 22.9], [5.391, 5.142, 24.663], [3.641, 3.849, 24.291], [8.894, 2.701, 24.717], [1.89, 1.266, 23.186], [7.253, 8.422, 19.092], [5.393, 7.952, 24.714], [7.143, 3.848, 24.289], [1.893, 5.144, 24.67], [3.681, 3.307, 18.969], [2.166, 6.653, 13.278], [1.045, 8.405, 14.922], [5.74, 1.274, 17.355], [4.468, 0.325, 15.416], [0.784, 0.653, 16.396], [0.82, 5.547, 15.692], [2.697, 9.301, 12.902], [0.658, 7.099, 16.227], [2.608, 9.952, 17.01], [0.093, 3.334, 19.082], [7.231, 9.167, 14.148], [5.462, 8.939, 20.799], [2.119, 1.249, 14.436], [8.643, 8.413, 13.375], [6.812, 4.687, 17.267], [3.761, 1.588, 14.423], [1.032, 4.444, 12.138], [2.937, 4.584, 16.843], [6.732, 8.152, 15.223], [1.958, 6.196, 21.075], [7.194, 1.449, 16.344], [4.245, 10.346, 17.157], [9.704, 7.442, 17.045], [7.408, 0.288, 14.982], [6.852, 5.902, 18.8]]}, "structure_after_r2SCAN": {"cell_angstrom": [10.5, 10.5, 30.0], "elements": "Si O Si Si Si O O O O Si O O Si O O O O O Si O O Si O O Si Si O Si O Si O O O O Si O O Si O Si O O O Si Si O Si Si Si O Si O O O Si O O O O O O O O Si O O O O O Si O O O Hf Hf Hf Hf Hf Hf O Hf O Hf O O O O O Hf Hf O O O O Hf O O O Hf O O O O O Hf O O O O Hf Hf Hf Hf O O O O O O O O Hf O Hf O O O Hf O O O O Hf O O O O Hf O Hf O O Hf O O O O O O La O O V O O V O O O V V O La O O V V O O O", "tags": "11110110001110111110001100100110001001000111100100111100011001000011011112122121111121212221122221111212121121221211221111211221112211222222122211111111111111111111111111", "positions_angstrom": [[9.627, 8.607, 11.882], [9.233, 10.155, 11.886], [6.028, 7.679, 11.75], [2.344, 7.383, 9.554], [8.864, 7.868, 6.441], [10.166, 2.111, 11.929], [1.786, 6.234, 10.555], [5.533, 2.681, 6.778], [7.373, 4.471, 6.138], [2.384, 2.802, 8.994], [2.726, 6.633, 17.183], [9.318, 4.016, 10.429], [5.236, 4.933, 11.764], [10.433, 10.126, 8.669], [4.55, 10.175, 10.69], [8.758, 1.244, 9.864], [9.402, 7.941, 10.412], [3.264, 1.721, 9.792], [8.096, 7.466, 9.536], [9.747, 3.645, 5.49], [7.304, 3.575, 8.583], [9.928, 2.061, 5.87], [6.154, 6.165, 12.313], [0.63, 8.489, 12.376], [4.35, 5.27, 8.898], [6.373, 3.944, 7.289], [2.44, 8.793, 10.341], [0.784, 9.171, 7.657], [3.167, 4.187, 8.779], [2.164, 5.509, 11.968], [9.522, 0.958, 17.079], [6.188, 0.344, 5.76], [8.029, 0.079, 7.605], [1.421, 7.861, 8.343], [0.16, 3.42, 11.11], [2.064, 2.247, 7.531], [4.922, 0.519, 8.112], [6.076, 2.072, 11.916], [10.311, 8.581, 6.52], [8.949, 4.845, 6.271], [3.718, 6.763, 8.978], [1.115, 8.131, 18.956], [6.303, 8.8, 12.905], [8.518, 4.52, 9.132], [4.653, 0.919, 9.671], [1.906, 10.106, 6.974], [2.13, 1.106, 6.397], [8.931, 1.164, 11.473], [5.07, 1.144, 6.612], [5.334, 5.141, 7.63], [3.607, 9.095, 11.395], [4.458, 7.73, 11.423], [5.809, 1.837, 10.326], [7.877, 5.894, 9.646], [7.746, 10.481, 5.999], [3.649, 1.097, 5.814], [9.071, 6.394, 5.766], [5.284, 4.984, 10.161], [5.982, 3.627, 12.296], [9.815, 1.931, 7.499], [0.899, 1.515, 5.399], [4.961, 1.29, 12.798], [9.45, 4.824, 7.828], [9.256, 0.728, 8.438], [8.181, 7.773, 7.926], [7.981, 8.925, 5.56], [3.64, 4.844, 12.095], [7.578, 1.587, 12.226], [8.751, 1.072, 5.282], [1.828, 8.164, 13.391], [6.849, 8.078, 10.395], [1.062, 3.011, 9.849], [4.504, 7.977, 19.143], [8.045, 8.537, 24.172], [6.275, 6.984, 19.227], [9.795, 5.953, 23.074], [6.293, 0.701, 23.071], [4.55, 4.248, 20.463], [6.293, 5.95, 23.075], [1.071, 5.573, 19.072], [8.028, 4.294, 20.424], [8.702, 4.974, 16.215], [9.801, 1.596, 19.217], [2.716, 1.906, 17.153], [2.792, 9.832, 24.542], [4.648, 0.228, 18.826], [1.048, 4.544, 22.594], [9.676, 5.678, 20.815], [1.044, 8.539, 24.173], [2.793, 5.951, 23.078], [1.041, 9.793, 22.589], [2.839, 0.424, 20.846], [2.792, 3.175, 20.647], [4.542, 9.788, 22.587], [1.044, 3.287, 24.175], [8.045, 1.814, 22.783], [2.792, 2.138, 24.599], [6.307, 5.72, 20.861], [9.93, 6.958, 19.117], [4.429, 2.903, 14.975], [5.838, 8.671, 17.18], [9.795, 7.388, 24.6], [1.064, 0.324, 18.834], [6.293, 9.829, 24.544], [8.118, 9.39, 20.519], [1.045, 7.07, 22.783], [9.662, 3.106, 20.646], [8.054, 0.419, 19.281], [9.792, 9.83, 24.548], [4.52, 9.477, 20.53], [9.795, 0.702, 23.073], [4.544, 8.537, 24.172], [1.091, 9.528, 20.468], [2.794, 7.391, 24.602], [6.126, 0.449, 20.944], [2.766, 8.388, 20.832], [8.046, 9.787, 22.588], [4.543, 7.063, 22.786], [9.87, 8.367, 20.681], [9.946, 0.425, 20.916], [4.489, 5.491, 18.88], [6.304, 1.59, 19.272], [1.044, 1.821, 22.78], [2.736, 1.726, 19.18], [7.843, 2.594, 15.807], [8.045, 7.064, 22.784], [9.791, 4.579, 24.545], [2.774, 6.914, 19.329], [8.036, 2.906, 18.609], [6.087, 4.564, 16.724], [6.294, 2.137, 24.597], [4.54, 4.536, 22.592], [0.981, 4.217, 20.489], [6.355, 3.146, 20.641], [8.041, 4.538, 22.589], [4.543, 1.814, 22.784], [6.292, 4.579, 24.547], [4.543, 3.286, 24.175], [9.796, 2.138, 24.601], [2.791, 0.703, 23.07], [8.088, 7.959, 18.957], [6.294, 7.388, 24.598], [8.044, 3.285, 24.173], [2.794, 4.58, 24.554], [4.564, 2.813, 18.884], [2.196, 6.613, 13.14], [1.477, 8.247, 14.98], [6.56, 0.857, 17.254], [4.995, 0.172, 15.362], [1.406, 0.224, 16.338], [1.484, 5.201, 15.512], [2.999, 9.21, 12.902], [1.355, 6.701, 16.144], [3.285, 9.472, 16.98], [0.973, 2.821, 18.979], [7.591, 8.765, 14.129], [6.333, 8.397, 20.713], [2.536, 1.048, 14.403], [8.785, 7.93, 13.112], [7.671, 4.225, 17.142], [4.176, 1.371, 14.39], [0.996, 4.387, 12.108], [3.704, 4.175, 16.809], [7.237, 7.699, 15.215], [2.853, 5.662, 20.956], [7.974, 1.027, 16.261], [4.883, 9.969, 17.053], [10.42, 6.901, 17.023], [8.028, -0.157, 14.918], [7.829, 5.429, 18.698]]}, "run_times": ["melt and quench of 2 cells with the learned potential PET-MAD, 64 runs (170 atoms): 3,049 to 9,246 s each on 4 vCPUs (AMD EPYC).", "r²SCAN relaxation, 128 runs (170 atoms): 120 to 1,245 s each on 16 vCPUs (AMD EPYC, Intel Xeon).", "HSE06 single point, 4 runs (170 atoms): 857 to 1,393 s each on 16 vCPUs (AMD EPYC, Intel Xeon)."]}